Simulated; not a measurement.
{"formula": "RbTlF4", "space_group": "Pbcm", "property": "electronic permittivity and Born charges", "method": {"name": "HSE06 perturbation theory, with the ions held, on the structure from r²SCAN", "program": "dft", "known_error": "In our tests of HSE06 on 19 crystals without moments, the electronic permittivity was typically 2% from the measured one, and at worst 35% too low."}, "notes": ["The indices and the reflectance, at normal incidence, hold well below the gap and above the vibrations, and the polarisability is by Clausius and Mossotti's relation. A single permittivity is a mean over directions, and the single index and the reflectance follow from the mean electronic permittivity. The principal indices are listed lowest first, and the birefringence is their spread.", "Tensors have x along a and y in the plane of a and b, and a Born tensor is that of the atom at its site's listed position, with a row for each direction of the field. An element's sites are numbered in the structure's order.", "The structure's stability wasn't tested in HSE06.", "The values leave out spin–orbit coupling.", "The remaining notes are on the crystal's structure and ground state.", "The crystal's relaxation began in space group Pca2_1 with 24 atoms in the primitive cell, and ended within 0.03 Å of the higher symmetry of space group Pbcm.", "The gap of a halide in r²SCAN is typically 25 to 35% too narrow, by our tests."], "caution": "The crystal's structure or ground state is in some doubt; see the notes after the results.", "structure": {"cell": {"a": 6.226, "b": 8.295, "c": 8.429}, "sites": [["Rb", "4d", 0.4841, 0.1892, 0.25], ["Tl", "4a", 0, 0, 0], ["F", "4c", 0.1417, 0.25, 0], ["F", "4d", 0.1132, 0.5258, 0.25], ["F", "8e", 0.3017, 0.5772, 0.5671]], "relaxed_in": "r²SCAN", "starting_structure": "a calculated one from the Materials Project"}, "values": {"electronic_permittivity": 2.26, "refractive_index": 1.5, "principal_refractive_indices": [1.501, 1.507, 1.507], "birefringence": 0.006, "reflectance_below_the_gap": 0.041, "electronic_polarisability_Å3_per_formula_unit": 7.71, "electronic_permittivity_tensor": [[2.27, 0, 0], [0, 2.25, 0], [0, 0, 2.27]], "born_charges_e": [{"site": "Rb", "mean": 1.27, "tensor": [[1.36, 0.17, 0], [0.05, 1.21, 0], [0, 0, 1.24]]}, {"site": "Tl", "mean": 3.23, "tensor": [[2.91, 0.03, 0.04], [0.24, 3.36, 0.01], [-0.17, 0.04, 3.42]]}, {"site": "F1", "mean": -1.23, "tensor": [[-0.9, 0, 0], [0, -2.01, 0.03], [0, 0.02, -0.76]]}, {"site": "F2", "mean": -1.23, "tensor": [[-0.85, -0.06, 0], [-0.06, -0.73, 0], [0, 0, -2.1]]}, {"site": "F3", "mean": -1.02, "tensor": [[-1.25, -0.15, -0.19], [-0.2, -0.91, -0.02], [-0.21, -0.04, -0.9]]}]}, "ground_state": {"method": "r²SCAN", "program": "dft", "energy_above_hull_meV_per_atom": 0, "magnetic_order": "none"}, "notes_on_the_results": {"notes": ["The remaining notes are on the crystal's structure and ground state.", "Learned potentials relaxed some other structures of this formula and put them higher, and DFT didn't calculate them, so one may still be lower."]}, "run_times": {"this_property": ["HSE06 single point (24 atoms, 8 k-points): 23 s on 16 vCPUs (AMD EPYC).", "HSE06 DFPT permittivity and Born charges with their ground state (24 atoms, 8 k-points, further k-points of its own for the field's response): 90 s on 16 vCPUs (AMD EPYC).", "Together these used 30 vCPU-minutes."]}}